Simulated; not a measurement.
{"formula": "TaS2", "space_group": "P6_3/mmc", "property": "band gap", "method": {"name": "HSE06, without phonons or spin–orbit coupling", "program": "dft", "known_error": "In our one test on a magnet of a 4d or 5d metal HSE06's gap was about 2 eV wider than the measured one, and in 44 magnetic insulators of 3d metals it missed by 0.7 eV on average."}, "notes": ["Whether the gap is direct is judged in the zone of the magnetic cell, which is 4 times as large as the crystal's primitive cell and folds its bands.", "HSE06 with spin–orbit coupling isn't set up here for magnets.", "Spin–orbit coupling, which is left out, may change this gap.", "An atomic sphere holds only a third to three quarters of a 4d or 5d ion's spin.", "The remaining notes are on the crystal's structure and ground state.", "The ground state's two gaps alone don't show whether spin–orbit coupling has inverted the bands.", "The magnetic orders were compared without spin–orbit coupling, which is strong on Ta, and can change which is lowest.", "r²SCAN+rVV10 can choose the wrong magnetic order, or give one to a crystal that really has none."], "caution": "Some of these results are doubtful; see the notes after them.", "structure": {"cell": {"a": 3.324, "c": 12.227}, "sites": [["Ta", "2b", 0, 0, 0.25], ["S", "4f", "1/3", "2/3", 0.1226]], "relaxed_in": "r²SCAN+rVV10", "starting_structure": "a measured one from the Crystallography Open Database"}, "values": {"band_gap_eV": 0.45, "gap_type": "indirect, but nearly direct", "least_direct_gap_eV": 0.47, "band_gap_with_spin_orbit_eV": null, "sizes_of_the_largest_moments_within_atomic_spheres_μB": {"Ta": 0.37}}, "ground_state": {"method": "r²SCAN+rVV10", "program": "dft", "energy_above_hull_meV_per_atom": 0, "band_gap_eV": 0.13, "band_gap_with_spin_orbit_eV": 0.05, "magnetic_order": "antiferromagnetic"}, "notes_on_the_results": {"notes": ["HSE06's result is from a start with a U on the d or f orbitals (but none in the result), which ends 1 meV per atom below the usual start, with no atom moved.", "HSE06 can hold up moments and open a false gap in a compound of a 4d or 5d metal that is really a metal, as many ruthenates and molybdates are.", "The remaining notes are on the crystal's structure and ground state.", "In its magnetic order, a distortion shifts atoms by up to 0.01 Å, which is averaged out in the structure that is given.", "Calculated moments can open a gap as narrow as this crystal's in one that is really a metal, as r²SCAN's do in TaSe₂, though a real gap may also be wider."]}, "run_times": {"this_property": ["HSE06 single point with band energies, 7 runs (24 atoms, 24 k-points, spin-polarised): from 5.2 min (bands at 4 k-points) to 11 min (bands at 5 k-points) on 16 vCPUs (AMD EPYC), summing to 60 min.", "PBEsol+U single point (24 atoms, 6 k-points, spin-polarised): 27 s on 4 vCPUs (Intel Xeon).", "HSE06 single point (24 atoms, 24 k-points, spin-polarised): 4.5 min on 16 vCPUs (AMD EPYC).", "Together these used 17 vCPU-hours."]}}